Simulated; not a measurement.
{"formula": "Cu2In2SeS3", "space_group": "C2", "property": "relaxed structure and formation energy", "method": {"name": "r²SCAN", "program": "dft", "known_error": "On compounds other than oxides and halides in our tests, it missed measured formation enthalpies by 0.06 eV per atom and volumes by 1.6% on average. Its competing phases and elements may have used any of our builds. Put on one zero, their energies agreed within 0.13 meV per atom in nine of ten, but about one magnetic run in fifty ended in another state."}, "notes": ["A learned potential took the relaxation's first steps, and DFT finished it. No distortion of lower symmetry was looked for, except any that an order of spins or orbitals brings, so the crystal may be unstable against one.", "The hull is built from a list of measured and predicted phases of these elements, in the same method. Most of those were relaxed by a learned potential and then loosely by DFT, which in a few left the potential's cell as it was.", "In our tests the cohesive energies of 22 transition metals missed by 0.4 eV per atom on average, and a compound carries its elements' errors in proportion.", "A label such as S1 counts that element's sites, in the structure's order.", "Our list of phases has no other structure of this formula, so none was compared.", "r²SCAN puts Cu's and Ag's filled d levels too high, so such a compound's gap is typically 0.6 to 1.1 eV too narrow, and can close."], "caution": "Some of these results are doubtful; see the notes after them.", "values": {"formation_energy_eV_per_atom": -0.617, "energy_above_hull_meV_per_atom": 3, "cohesive_energy_eV_per_atom": 3.61, "band_gap_eV": 0.29, "gap_is_direct": true, "least_direct_gap_eV": 0.29, "density_g_per_cm3": 5.02, "volume_Å3_per_atom": 22.0, "magnetic_order": "none", "dimensions_of_bonding": 3, "is_polar": true, "nearest_neighbours_Å": {"Cu–S": 2.3, "Cu–Se": 2.46, "In–S": 2.49}, "neighbours": {"Cu": "3 S at 2.30 Å and 1 Se at 2.46 Å [CuS₃Se tetrahedron, angles 102 to 114°]", "In": "3 S (1 at 2.49, 1 at 2.50 and 1 at 2.51 Å) and 1 Se at 2.59 Å [InS₃Se tetrahedron, angles 106 to 112°]", "Se": "2 Cu at 2.46 Å and 2 In at 2.59 Å", "S1": "2 Cu at 2.30 Å and 2 In at 2.49 Å", "S2": "2 Cu at 2.30 Å and 2 In at 2.50 and 2.51 Å"}, "shortest_distances_of_other_pairs_Å": {"Cu–In": 3.79, "Cu–Cu": 3.86, "In–In": 3.95}, "lowest_mixture_of_other_formulas": [{"formula": "CuInS2", "space_group": "I-42d", "share_of_atoms": 0.75, "formation_energy_eV_per_atom": -0.64, "structure_is_from": "the Materials Project"}, {"formula": "CuInSe2", "space_group": "I-42d", "share_of_atoms": 0.25, "formation_energy_eV_per_atom": -0.559, "structure_is_from": "the Materials Project"}], "energy_above_that_mixture_meV_per_atom": 3}, "measured": ["Measured on CuInSe0.5S1.5 (alloy, I-42d): band gap 1.33 eV (film, 295 K, optical transmission).", "Measured on CuInS1.5Se0.5 (alloy, I-42d): band gap 1.3 eV (film, spray pyrolysis)."], "structure": {"cell": {"a": 12.565, "b": 5.593, "c": 5.586, "beta": 116.28}, "sites": [["Cu", "4c", 0.1324, 0, 0.3984], ["In", "4c", 0.1263, 0.4805, 0.8717], ["Se", "2a", 0, 0.7727, 0], ["S", "2b", 0, 0.2086, 0.5], ["S", "4c", 0.25, 0.7368, 0.7243]], "relaxed_in": "r²SCAN", "before_relaxation": {"source": "a calculated one from the Open Quantum Materials Database", "space_group": "C2", "cell": {"a": 12.683, "b": 5.655, "c": 5.638, "beta": 116.23}, "sites": [["Cu", "4c", 0.1317, 0, 0.3953], ["In", "4c", 0.1269, 0.4803, 0.8707], ["Se", "2a", 0, 0.772, 0], ["S", "2b", 0, 0.2069, 0.5], ["S", "4c", 0.2499, 0.7377, 0.7224]]}}, "notes_on_the_results": {"notes": ["With a gap as narrow as this crystal's, r²SCAN can put the wrong valley lowest, as it does in Ge.", "Through its 1 Se and 3 S, Cu shares corners with 4 Cu (Cu–S/Se–Cu 114 to 119°) and 8 In. Through its 1 Se and 3 S, In shares corners with 8 Cu and 4 In (In–S/Se–In 102 to 105°).", "The formation energy is relative to fcc Cu, tetragonal In, trigonal Se and orthorhombic S₈.", "The relaxed crystal is itself among the listed phases, one from OQMD.", "No moments survive from a start with parallel spins.", "The band gap is direct, at Γ."]}, "run_times": {"relaxation_and_ground_state": ["The learned potential PET-MAD, first guess at the structure, which DFT may not use (8 atoms): 12 s on 4 vCPUs (AMD EPYC).", "r²SCAN single point, 5 runs (8 atoms): from 8 s (75 k-points, light settings) to 18 s (75 k-points, spin-polarised, light settings) on 4 vCPUs, summing to 62 s.", "r²SCAN relaxation (8 atoms, 120 k-points, 5 steps): 23 s on 4 vCPUs (Intel Xeon 6975P-C).", "r²SCAN single point with band energies, 3 runs (8 atoms, 128 k-points): from 6 s (bands at 5 k-points) to 68 s (bands at 196 k-points) on 4 vCPUs, summing to 80 s.", "Together these used 12 vCPU-minutes."]}}